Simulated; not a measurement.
{"formula": "CaLaZn3", "space_group": "Cmcm", "property": "surface energy and work function", "of": {"face": "(0 0 1)", "termination": "CaLaZn3, with CaLaZn3 at 2.28 Å beneath it as cut"}, "method": {"name": "r²SCAN on a slab", "program": "dft", "known_error": "In our r²SCAN tests, work functions were 0.2 eV too low on average and up to 0.7 (37 faces of 16 crystals), and five elements' mean surface energies within 21% of measurement; compounds' are untested."}, "notes": ["The surface stress is rough: in our test on one face of a metal, it went from 0.8 to 1.9 N/m with the mesh and the thickness.", "The cut breaks 15.1 La–Zn (3.25 to 3.28 Å), 7.5 Ca–Zn (3.17 Å), 5.7 Zn–Zn (2.62 to 2.65 Å) and 3.8 Ca–Ca (3.83 Å) bonds per nm², for the two new faces together.", "The slab is bare and stoichiometric. A learned potential (PET-OMat) chose its cut and starting positions, from which r²SCAN relaxed it. A reconstruction may have been missed, and no other thickness was tried."], "values": {"surface_energy_J_per_m2": 1.0, "work_function_eV": 3.22, "tensile_surface_stress_averaged_over_directions_N_per_m": 0.2, "outer_atoms_move_out_from_slab_middle_A": {"Ca": -0.06, "La": -0.15, "Zn": -0.16}}, "structure": {"cell": {"a": 3.879, "b": 27.327, "c": 4.562}, "sites": [["Ca", "4c", 0, 0.2062, 0.25], ["La", "4c", 0, 0.9275, 0.25], ["Zn", "4c", 0, 0.3317, 0.25], ["Zn", "4c", 0, 0.5236, 0.25], ["Zn", "4c", 0, 0.6188, 0.25]], "relaxed_in": "r²SCAN", "starting_structure": "a calculated one from the Alexandria database", "slab": {"atoms": 30, "thickness_A": 13.7, "surface_cell": {"a": 3.88, "b": 13.8, "gamma": 98.1}}}, "ground_state": {"method": "r²SCAN", "program": "dft", "energy_above_hull_meV_per_atom": 26, "magnetic_order": "none"}, "run_times": {"this_property": ["The learned potential PET-OMat, first guess at the structure, which DFT may not use (10 atoms): 10 s on 4 vCPUs (Intel Xeon).", "The learned potential PET-OMat, screening and relaxations of candidate slabs, 3 runs (at most 112 atoms): from 53 s (1 face) to 4.3 min (15 faces) on 16 vCPUs (Intel Xeon), summing to 6.2 min.", "r²SCAN relaxation in a fixed cell, 3 runs (cell with vacuum): from 11 s (10 atoms, 80 k-points, 4 steps) to 33 s (30 atoms, 24 k-points, 6 steps) on 16 vCPUs (AMD EPYC), summing to 74 s.", "r²SCAN single point (10 atoms, 168 k-points, cell with vacuum): 29 s on 4 vCPUs (AMD EPYC).", "r²SCAN single point, 5 runs: from 13 s (10 atoms, 840 k-points) to 49 s (30 atoms, 48 k-points, cell with vacuum) on 16 vCPUs, summing to 2.2 min.", "Together these used 2.6 vCPU-hours.", "These runs were for 3 cuts of its faces together."]}}